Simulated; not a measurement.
{"formula": "ZnIn5", "space_group": "P-6m2", "property": "Bader charges", "method": {"name": "r²SCAN, with Bader's analysis of the density", "program": "our DFT code", "known_error": "In our tests on over 100 crystals, our DFT code's and VASP's mean charges of an element differed by 0.01 e in the median, and by about 0.3 e at most, in perchlorates, where our DFT code's match a calculation with all the electrons."}, "notes": ["A Bader charge is not an oxidation state: in a salt it's usually smaller, and in an alloy it also counts how the atoms share the space.", "Our own script averages the atoms' charges, and gives any maximum of the density on a bond between two like atoms of a non-metal or metalloid to those atoms.", "Electrons between the atoms, as in an electride, count as an atom's unless the density has a maximum there."], "values": {"mean_charges_e": {"Zn": -0.07, "In": 0.01}, "mean_basin_volumes_Å3": {"Zn": 19.1, "In": 25.7}}, "structure": {"cell": {"a": 3.315, "c": 15.527}, "sites": [["Zn", "1a", 0, 0, 0], ["In", "1d", "1/3", "2/3", 0.5], ["In", "2g", 0, 0, 0.32], ["In", "2h", "1/3", "2/3", 0.1428]], "relaxed_in": "r²SCAN", "starting_structure": "a calculated one from the Alexandria database"}, "ground_state": {"method": "r²SCAN", "program": "our DFT code", "energy_above_hull_meV_per_atom": 85, "magnetic_order": "none"}, "run_times": {"this_property": ["Our DFT code, r²SCAN single point with Bader charges (6 atoms, 900 k-points): 30 s on 4 vCPUs (Intel Xeon)."]}}